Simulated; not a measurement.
{"subject": "Diffusion of one Si adatom on bare ZrN(100)", "series": ["Adatoms on bare ZrN(100), in which the adatom changes", "Si adatoms on bare faces of compounds and semiconductors, in which the substrate changes"], "substrate": "The cell has Zr₃₆N₃₆ and one adatom, in 9.71 × 9.71 Å at 90°, and is 22.4 Å high. The slab was cut from the bulk crystal, with 4 atomic layers. The lowest 2 are held at the bulk's places. Its lattice constants are r²SCAN+rVV10's. The clean slab was relaxed in each semilocal method, also from one random shake, which found nothing lower by over 0.02 eV.", "method": {"r²SCAN+rVV10": "Plane-wave PAW in the DFT code, with a cutoff of 510 eV (the middle of a smooth one), 3 × 3 k-points centred on Γ, Gaussian smearing of 0.15 eV extrapolated to zero, and a dipole correction. Sites and saddles were run without spin, unless a test of each found a lower magnetic state. Each site and saddle is converged to 0.03 eV/Å on DFT's own forces, and each saddle's DFT curvature along its path is negative or nearly zero, unless a doubt says otherwise. Forces had an SCF tolerance of 1e-6 eV an atom, which is looser than the default. Each energy had the default, and the program's search for lower electronic states.", "rev-vdW-DF2": "Converged in the same way in the same cell, with a cutoff of 510 eV. Its points began at r²SCAN+rVV10's, and it had no search of its own for other sites or paths.", "RPBE": "Converged in the same way in the same cell, with a cutoff of 510 eV. Its points began at r²SCAN+rVV10's, and it had no search of its own for other sites or paths.", "search": "The learned potential PET-MAD-S v1.6.0, corrected to this case's 12 r²SCAN+rVV10 points, proposed the structures. From 6 unlike places it found 1 site and traced 1 path between sites. Exchange with the surface's atoms isn't covered. Every energy here is DFT's, but which sites a saddle joins, and the stability of each point in other directions, rest on that corrected potential.", "left_out": "The energies have no zero-point or thermal part, and no spin–orbit coupling. The cell is neutral, and the surface has no defects but those named."}, "known_errors": ["Against 87 measured barriers on flat faces, mostly of metals, r²SCAN+rVV10's median error is 26% (0.08 eV), more often too high than too low, which misses our mark of 20%. Between cases that share an adatom or a substrate and differ by over 0.1 eV, it has the right order in 169 of 186 pairs, with a mean error of 47% of the mean difference. The measurements have errors too, and those of different laboratories sometimes differ severalfold. Only 9 of them aren't on metals (Ge(001), Si(001), TiO2(110), graphene), and there the median error is 31% (0.09 eV), or 26% in PBEsol.", "Against 26 measured adsorption energies of metal atoms, nearly all on metals, r²SCAN+rVV10's median error is 26% (0.53 eV; always guessing the measured median gives 15%), and it binds too strongly in 21. That misses our mark of 10%.", "A harder search from other starts, begun on another potential, was made for 19 random cases of this sort (4 slower ones, on the less symmetric faces above all, had not ended, and may do worse). It changed 1 of 18 barriers by over 0.03 eV (+0.12 eV), and 3 more had a value in only one of the searches. Rearranged structures are only met by chance, and it met one over 0.1 eV below the usual search's lowest in 4 of those cases. In one its lowest site was 0.1 eV (3%) lower.", "Thicker or wider slabs of this sort weren't tried with an adatom."], "meanings": "An adsorption energy is from the clean slab and the free atom, and is negative where the atom binds. A barrier for hopping is the highest saddle on the lowest route that was found from the adatom's lowest site to a copy of it, less that site's energy. A structure counts as rearranged, and not as a site, if an atom of the slab has left its place, or if the adatom lies over 2 Å below where it would touch the slab from above (by covalent radii).", "doubts": ["Some of these results are doubtful; see the notes after them."], "energies_eV": {"barrier for hopping, in the easiest direction": {"r²SCAN+rVV10": 2.123, "rev-vdW-DF2": 1.808, "RPBE": 1.82}, "adsorption energy": {"r²SCAN+rVV10": -5.124, "rev-vdW-DF2": -4.754, "RPBE": -4.257}}, "agreement_between_methods": ["The barrier for hopping spans 0.315 eV among these 3 methods, or 16% of their mean size.", "The adsorption energy spans 0.867 eV among these 3 methods, or 18% of their mean size.", "They agree on the sign of each energy that more than one of them gives."], "rates_per_second": {"about": "At 25, 100, 250 and 400 °C, for crossing one copy of that saddle from the site that its barrier counts from, by transition-state theory with no tunnelling or recrossing. Every method takes r²SCAN+rVV10's prefactors, which treat the adatom alone, on a held slab, as a quantum harmonic oscillator. The prefactors haven't been checked against measurements, and an error of 0.1 eV in a barrier changes a rate 49-fold at 25 °C and 5.6-fold at 400 °C.", "hopping, in the easiest direction": {"prefactor": "9.0e12, 8.6e12, 8.4e12, 8.2e12 (from vibrations of 6.5, 6.5 and 11.6 THz at the site, and 7.6 and 7.9 THz across the saddle)", "r²SCAN+rVV10": "1.2e-23, 1.8e-16, 3.0e-8, 1.1e-3", "rev-vdW-DF2": "2.5e-18, 3.3e-12, 3.2e-5, 2.4e-1", "RPBE": "1.5e-18, 2.3e-12, 2.4e-5, 2.0e-1", "fastest_over_slowest": "2.1e5, 1.8e4, 1.1e3, 2.3e2"}}, "routes_in_r²SCAN+rVV10": {"barrier for hopping, in the easiest direction": "Routes of this height span the whole plane. On the corrected potential one of them has 1 move, of 3.2 Å, and advances by (-3.2, 0.0) Å."}, "sites_and_saddles_in_r²SCAN+rVV10": {"lowest site": {"nearest_neighbours_A": "1 N at 1.85, 4 Zr at 2.86", "height_over_the_clean_slab's_outermost_atom_A": 1.63, "most_displaced_atom_of_the_slab": "N, by 0.22 Å", "adatom's_Bader_charge_e": -0.32, "adatom's_Hirshfeld_moment_muB": 0.0, "change_in_the_work_function_eV": 0.85, "atoms_around_the_adatom_A": "Si 0.00 0.00 0.00; N 0.00 0.00 -1.85; Zr -1.64 1.64 -1.66; Zr -1.64 -1.64 -1.66; Zr 1.64 1.64 -1.66; Zr 1.64 -1.64 -1.66; N -3.26 0.00 -1.69; N 0.00 3.26 -1.69; N 0.00 -3.26 -1.69; N 3.26 0.00 -1.69; Zr 0.00 0.00 -3.96"}, "saddle of the hop": {"energy_over_the_lowest_site_eV": 2.123, "nearest_neighbours_A": "2 N at 2.60, 2 Zr at 2.63", "height_over_the_clean_slab's_outermost_atom_A": 1.95, "most_displaced_atom_of_the_slab": "Zr, by 0.11 Å", "adatom's_Bader_charge_e": -0.44, "adatom's_Hirshfeld_moment_muB": 0.0, "change_in_the_work_function_eV": 0.86, "adatom's_rough_share_of_the_motion_along_the_path": 0.84, "atoms_around_the_adatom_A": "Si 0.00 0.00 0.00; N -1.69 0.00 -1.97; N 1.69 0.00 -1.97; Zr 0.00 -1.69 -2.01; Zr 0.00 1.69 -2.01; N -1.62 -3.26 -1.98; N 1.62 -3.26 -1.98; N -1.62 3.26 -1.98; N 1.62 3.26 -1.98; Zr -3.24 -1.63 -2.08; Zr 3.24 -1.63 -2.08; Zr -3.24 1.63 -2.08; Zr 3.24 1.63 -2.08"}}, "clean_surface": {"work_function_eV": {"r²SCAN+rVV10": 2.27, "rev-vdW-DF2": 2.72, "RPBE": 2.16}, "top_layer's_d_band_centre_from_the_Fermi_level_eV": {"r²SCAN+rVV10": {"Zr": 1.39}}}, "free_atom": {"moment_muB": {"r²SCAN+rVV10": 2.0, "rev-vdW-DF2": 2.0, "RPBE": 2.0}}, "notes_on_the_results": {"doubts": ["For the lowest site, saddle of the hop and clean slab, the program warned in r²SCAN+rVV10 that some electron density remains in the middle of the vacuum.", "For the lowest site, saddle of the hop and clean slab, the program warned in rev-vdW-DF2 that some electron density remains in the middle of the vacuum.", "For the lowest site, saddle of the hop and clean slab, the program warned in RPBE that some electron density remains in the middle of the vacuum."]}, "run_times": ["r²SCAN+rVV10 relaxation of a clean slab (72 atoms): 314 s on 16 vCPUs (AMD EPYC).", "search for sites and paths on the learned potential PET-MAD-S v1.6.0 (73 atoms): 65 s on 8 vCPUs (AMD EPYC).", "r²SCAN+rVV10 single points that steer the search in the DFT code, 2 runs (73 atoms): 10 to 16 s each on one H100.", "search for sites and paths on the learned potential PET-MAD-S v1.6.0, corrected to the DFT points so far, 3 runs (73 atoms): 58 to 207 s each on 8 vCPUs (AMD EPYC, Intel Xeon).", "r²SCAN+rVV10 points that settle a minimum, and its search for lower states, in the DFT code (73 atoms): 75 s on one H100.", "r²SCAN+rVV10 points that settle a saddle, and its search for lower states, in the DFT code (73 atoms): 41 s on one H100.", "r²SCAN+rVV10 single point of a clean slab, with the search for lower states, in the DFT code (72 atoms): 300 s on 16 vCPUs (AMD EPYC).", "r²SCAN+rVV10 states of a free atom in the DFT code (1 atoms): 153 s on 8 vCPUs (AMD EPYC).", "r²SCAN+rVV10 single points for the adatom's vibrations in the DFT code, 2 runs (73 atoms): 20 to 22 s each on one H100.", "rev-vdW-DF2 relaxation of a clean slab, 2 runs (72 atoms): 18 to 188 s each on 16 vCPUs (AMD EPYC).", "rev-vdW-DF2 single point of a clean slab, with the search for lower states, in the DFT code (72 atoms): 168 s on 16 vCPUs (AMD EPYC).", "rev-vdW-DF2 states of a free atom in the DFT code (1 atoms): 146 s on 8 vCPUs (AMD EPYC).", "rev-vdW-DF2 points that settle a minimum, and its search for lower states, in the DFT code (73 atoms): 30 s on one H100.", "rev-vdW-DF2 points that settle a saddle, and its search for lower states, in the DFT code (73 atoms): 65 s on one H100.", "RPBE relaxation of a clean slab, 2 runs (72 atoms): 15 to 161 s each on 16 vCPUs (AMD EPYC).", "RPBE single point of a clean slab, with the search for lower states, in the DFT code (72 atoms): 232 s on 16 vCPUs (AMD EPYC).", "RPBE states of a free atom in the DFT code (1 atoms): 94 s on 8 vCPUs (AMD EPYC 9755).", "RPBE points that settle a minimum, and its search for lower states, in the DFT code (73 atoms): 53 s on one H100.", "RPBE points that settle a saddle, and its search for lower states, in the DFT code (73 atoms): 37 s on one H100."]}